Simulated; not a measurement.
{"material": "amorphous Al₀.₆Ti₀.₄O₁.₇ on 4H-SiC", "family": "amorphous insulators on GaN and silicon carbide", "design": {"channel": "4H-SiC", "host": "Al", "guest": "Ti", "share": 0.4, "nitrogen": 0}, "what": "one periodic stack of amorphous Al₀.₆Ti₀.₄O₁.₇ and 4H-SiC(0001), with two interfaces", "formula": "Al24Ti16C120H24O80Si120", "method": "Quenched from the melt with the learned potential PET-MAD, and partly relaxed in r²SCAN with the channel's inner planes held. The barriers use this stack's line-up, HSE06 edges for the channel, and dielectric-dependent PBE0 edges for the vibrating glass. The channel is two mirrored halves, whose backs are capped with hydrogen and face each other across a gap.", "check_against_measurements": {"summary": "Barriers for holes were compared with 18 photoemission values from three groups, mostly of simple oxides on GaN. A change of insulator within one group's values was 0.63 eV off, against 1.03 eV for predicting no change, but among the metal oxides alone it was hardly better than predicting no change. Barriers for electrons failed the same check (1.6 eV off, no better than no change), and oxynitrides, the interface's own dipole and the other properties are unchecked.", "properties": {"barrier for holes": {"bar": "missed, with an error in a change of 0.63 eV, where 0.5 was allowed and predicting no change gives 1.03", "least_change_taken_as_resolved": "0.65 eV"}}, "failed": {"barrier for electrons": "an error in a change of 1.63 eV, against a bar of 0.50 and 1.60 for predicting no change"}}, "known_limit": "Against 12 measured cases on GaN and SiC, ten of this method's conduction edges were within about 0.8 eV, as often high as low. MgO's was about 3 eV too low, and that of an oxide of Al and Ti 1.5 eV too high. So a change in the barrier for electrons between insulators was no better than predicting none.", "caveats": ["By our own rule, a cell is partly crystallised if its cations' strongest Bragg peak is over half a perfect crystal's. Glassy ones have 0.15 to 0.4 of it, and some lie between.", "The hybrid's gaps of these glasses can miss those of real films by about 2 eV either way. Silica's is 9.9 eV against a measured 8.9 (Afanas'ev and Stesmans, 2000), and MgO's barriers on GaN are 2.3 eV for holes and 0.1 for electrons, against a measured 1.2 and 2.8 (Supardan and colleagues, 2019)."], "why_null": "On GaN, this method put the conduction edge about 3 eV too low for MgO, and 1.5 eV too high for an oxide of Al and Ti, so it gives no barrier for electrons for insulators like those.", "against_photoemission": "This very pair wasn't compared. In the check's Al₂O₃ on 4H-SiC, the insulator's conduction edge over the channel's valence edge is 0.82 eV below one group's measured value, and the barrier for holes is 0.71 eV above one group's measured value. This design may miss by another amount.", "quench_ps": 14.1, "partly_crystallised": false, "strongest_bragg_peak_of_the_cations": 0.252, "barriers_ev": {"electrons": null, "holes": 2.727}, "r2scan_gap_at_one_k_point_ev": 1.113, "largest_force_left_ev_angstrom": 0.114, "structure_from_learned_potential": {"lattice_angstrom": [[9.228, 5.328, 0.0], [-9.228, 5.328, 0.0], [0.0, 0.0, 45.035]], "sites_fractional": [["Si", 0.9957, 0.4971, 0.6079], ["Si", 0.1665, 0.8356, 0.6097], ["Si", 0.9958, 0.002, 0.609], ["Si", 0.1644, 0.3347, 0.608], ["Si", 0.3294, 0.6665, 0.6079], ["Si", 0.3312, 0.1732, 0.6079], ["Si", 0.5018, 0.5011, 0.6081], ["Si", 0.6671, 0.8293, 0.61], ["Si", 0.4985, 0.0005, 0.6078], ["Si", 0.6659, 0.3312, 0.6088], ["Si", 0.8295, 0.6662, 0.6088], ["Si", 0.8262, 0.1605, 0.6081], ["C", 0.1631, 0.6662, 0.5945], ["C", 0.332, 0.0031, 0.5951], ["C", 0.1626, 0.1678, 0.5943], ["C", 0.3328, 0.501, 0.5947], ["C", 0.499, 0.832, 0.5956], ["C", 0.5016, 0.3349, 0.5944], ["C", 0.6649, 0.6661, 0.5939], ["C", 0.8288, 0.9968, 0.5942], ["C", 0.6639, 0.1654, 0.594], ["C", 0.8313, 0.4992, 0.595], ["C", 0.9994, 0.8348, 0.596], ["C", 0.9958, 0.3301, 0.5949], ["Si", 0.1658, 0.6667, 0.5526], ["Si", 0.333, 0.0007, 0.5529], ["Si", 0.1656, 0.1667, 0.5525], ["Si", 0.3335, 0.5004, 0.5526], ["Si", 0.5002, 0.833, 0.553], ["Si", 0.5007, 0.3337, 0.5526], ["Si", 0.6663, 0.6668, 0.5525], ["Si", 0.8323, 0.9991, 0.5526], ["Si", 0.666, 0.1663, 0.5524], ["Si", 0.8328, 0.4999, 0.5528], ["Si", 0.0, 0.8337, 0.5533], ["Si", 0.9992, 0.3324, 0.5526], ["C", 0.1667, 0.5, 0.5387], ["C", 0.3333, 0.8333, 0.5387], ["C", 0.1667, 1.0, 0.5387], ["C", 0.3333, 0.3333, 0.5387], ["C", 0.5, 0.6667, 0.5387], ["C", 0.5, 0.1667, 0.5387], ["C", 0.6667, 0.5, 0.5387], ["C", 0.8333, 0.8333, 0.5387], ["C", 0.6667, 1.0, 0.5387], ["C", 0.8333, 0.3333, 0.5387], ["C", 0.0, 0.6667, 0.5387], ["C", 0.0, 0.1667, 0.5387], ["Si", 0.1667, 0.5, 0.4967], ["Si", 0.3333, 0.8333, 0.4967], ["Si", 0.1667, 1.0, 0.4967], ["Si", 0.3333, 0.3333, 0.4967], ["Si", 0.5, 0.6667, 0.4967], ["Si", 0.5, 0.1667, 0.4967], ["Si", 0.6667, 0.5, 0.4967], ["Si", 0.8333, 0.8333, 0.4967], ["Si", 0.6667, 1.0, 0.4967], ["Si", 0.8333, 0.3333, 0.4967], ["Si", 0.0, 0.6667, 0.4967], ["Si", 0.0, 0.1667, 0.4967], ["C", 0.1667, 0.6667, 0.4827], ["C", 0.3333, 0.0, 0.4827], ["C", 0.1667, 0.1667, 0.4827], ["C", 0.3333, 0.5, 0.4827], ["C", 0.5, 0.8333, 0.4827], ["C", 0.5, 0.3333, 0.4827], ["C", 0.6667, 0.6667, 0.4827], ["C", 0.8333, 0.0, 0.4827], ["C", 0.6667, 0.1667, 0.4827], ["C", 0.8333, 0.5, 0.4827], ["C", 0.0, 0.8333, 0.4827], ["C", 0.0, 0.3333, 0.4827], ["Si", 0.1667, 0.6667, 0.4408], ["Si", 0.3333, 0.0, 0.4408], ["Si", 0.1667, 0.1667, 0.4408], ["Si", 0.3333, 0.5, 0.4408], ["Si", 0.5, 0.8333, 0.4408], ["Si", 0.5, 0.3333, 0.4408], ["Si", 0.6667, 0.6667, 0.4408], ["Si", 0.8333, 0.0, 0.4408], ["Si", 0.6667, 0.1667, 0.4408], ["Si", 0.8333, 0.5, 0.4408], ["Si", 0.0, 0.8333, 0.4408], ["Si", 0.0, 0.3333, 0.4408], ["C", 1.0, 0.5, 0.4269], ["C", 0.1667, 0.8333, 0.4269], ["C", 0.0, 0.0, 0.4269], ["C", 0.1667, 0.3333, 0.4269], ["C", 0.3333, 0.6667, 0.4269], ["C", 0.3333, 0.1667, 0.4269], ["C", 0.5, 0.5, 0.4269], ["C", 0.6667, 0.8333, 0.4269], ["C", 0.5, 1.0, 0.4269], ["C", 0.6667, 0.3333, 0.4269], ["C", 0.8333, 0.6667, 0.4269], ["C", 0.8333, 0.1667, 0.4269], ["Si", 1.0, 0.5, 0.3849], ["Si", 0.1667, 0.8333, 0.3849], ["Si", 0.0, 0.0, 0.3849], ["Si", 0.1667, 0.3333, 0.3849], ["Si", 0.3333, 0.6667, 0.3849], ["Si", 0.3333, 0.1667, 0.3849], ["Si", 0.5, 0.5, 0.3849], ["Si", 0.6667, 0.8333, 0.3849], ["Si", 0.5, 1.0, 0.3849], ["Si", 0.6667, 0.3333, 0.3849], ["Si", 0.8333, 0.6667, 0.3849], ["Si", 0.8333, 0.1667, 0.3849], ["C", 0.1667, 0.6667, 0.3709], ["C", 0.3333, 0.0, 0.3709], ["C", 0.1667, 0.1667, 0.3709], ["C", 0.3333, 0.5, 0.3709], ["C", 0.5, 0.8333, 0.3709], ["C", 0.5, 0.3333, 0.3709], ["C", 0.6667, 0.6667, 0.3709], ["C", 0.8333, 0.0, 0.3709], ["C", 0.6667, 0.1667, 0.3709], ["C", 0.8333, 0.5, 0.3709], ["C", 0.0, 0.8333, 0.3709], ["C", 0.0, 0.3333, 0.3709], ["H", 0.1667, 0.6667, 0.3471], ["H", 0.3333, 0.0, 0.3471], ["H", 0.1667, 0.1667, 0.3471], ["H", 0.3333, 0.5, 0.3471], ["H", 0.5, 0.8333, 0.3471], ["H", 0.5, 0.3333, 0.3471], ["H", 0.6667, 0.6667, 0.3471], ["H", 0.8333, 0.0, 0.3471], ["H", 0.6667, 0.1667, 0.3471], ["H", 0.8333, 0.5, 0.3471], ["H", 0.0, 0.8333, 0.3471], ["H", 0.0, 0.3333, 0.3471], ["Si", 0.0021, 0.5047, 0.0012], ["Si", 0.1688, 0.8376, 0.0018], ["Si", 0.0035, 0.0017, 0.9996], ["Si", 0.1693, 0.3386, 0.9994], ["Si", 0.337, 0.6709, 0.0005], ["Si", 0.3357, 0.1749, 0.9992], ["Si", 0.5042, 0.506, 0.9989], ["Si", 0.6671, 0.8404, 0.9984], ["Si", 0.4976, 0.002, 0.9991], ["Si", 0.669, 0.3409, 0.999], ["Si", 0.8419, 0.6733, 0.9988], ["Si", 0.8376, 0.1723, 0.9982], ["C", 0.1694, 0.6701, 0.0147], ["C", 0.3354, 0.0067, 0.014], ["C", 0.1678, 0.1712, 0.0131], ["C", 0.337, 0.5038, 0.0138], ["C", 0.501, 0.8379, 0.0139], ["C", 0.5028, 0.3384, 0.0138], ["C", 0.6724, 0.6737, 0.0121], ["C", 0.8362, 0.0046, 0.0126], ["C", 0.6678, 0.1703, 0.0118], ["C", 0.8356, 0.5044, 0.0138], ["C", 0.0024, 0.8366, 0.0148], ["C", 0.0019, 0.3372, 0.0139], ["Si", 0.1671, 0.6669, 0.0563], ["Si", 0.334, 0.0016, 0.0558], ["Si", 0.1669, 0.1676, 0.0555], ["Si", 0.3341, 0.5004, 0.0557], ["Si", 0.5002, 0.8341, 0.0557], ["Si", 0.5004, 0.3341, 0.0556], ["Si", 0.6679, 0.6681, 0.055], ["Si", 0.8337, 0.0007, 0.0551], ["Si", 0.6668, 0.1672, 0.055], ["Si", 0.8335, 0.5008, 0.0558], ["Si", 0.9998, 0.8336, 0.0562], ["Si", 0.0002, 0.3336, 0.0557], ["C", 0.1667, 0.5, 0.0698], ["C", 0.3333, 0.8333, 0.0698], ["C", 0.1667, 1.0, 0.0698], ["C", 0.3333, 0.3333, 0.0698], ["C", 0.5, 0.6667, 0.0698], ["C", 0.5, 0.1667, 0.0698], ["C", 0.6667, 0.5, 0.0698], ["C", 0.8333, 0.8333, 0.0698], ["C", 0.6667, 1.0, 0.0698], ["C", 0.8333, 0.3333, 0.0698], ["C", 0.0, 0.6667, 0.0698], ["C", 0.0, 0.1667, 0.0698], ["Si", 0.1667, 0.5, 0.1118], ["Si", 0.3333, 0.8333, 0.1118], ["Si", 0.1667, 1.0, 0.1118], ["Si", 0.3333, 0.3333, 0.1118], ["Si", 0.5, 0.6667, 0.1118], ["Si", 0.5, 0.1667, 0.1118], ["Si", 0.6667, 0.5, 0.1118], ["Si", 0.8333, 0.8333, 0.1118], ["Si", 0.6667, 1.0, 0.1118], ["Si", 0.8333, 0.3333, 0.1118], ["Si", 0.0, 0.6667, 0.1118], ["Si", 0.0, 0.1667, 0.1118], ["C", 0.1667, 0.6667, 0.1258], ["C", 0.3333, 0.0, 0.1258], ["C", 0.1667, 0.1667, 0.1258], ["C", 0.3333, 0.5, 0.1258], ["C", 0.5, 0.8333, 0.1258], ["C", 0.5, 0.3333, 0.1258], ["C", 0.6667, 0.6667, 0.1258], ["C", 0.8333, 0.0, 0.1258], ["C", 0.6667, 0.1667, 0.1258], ["C", 0.8333, 0.5, 0.1258], ["C", 0.0, 0.8333, 0.1258], ["C", 0.0, 0.3333, 0.1258], ["Si", 0.1667, 0.6667, 0.1677], ["Si", 0.3333, 0.0, 0.1677], ["Si", 0.1667, 0.1667, 0.1677], ["Si", 0.3333, 0.5, 0.1677], ["Si", 0.5, 0.8333, 0.1677], ["Si", 0.5, 0.3333, 0.1677], ["Si", 0.6667, 0.6667, 0.1677], ["Si", 0.8333, 0.0, 0.1677], ["Si", 0.6667, 0.1667, 0.1677], ["Si", 0.8333, 0.5, 0.1677], ["Si", 0.0, 0.8333, 0.1677], ["Si", 0.0, 0.3333, 0.1677], ["C", 1.0, 0.5, 0.1816], ["C", 0.1667, 0.8333, 0.1816], ["C", 0.0, 0.0, 0.1816], ["C", 0.1667, 0.3333, 0.1816], ["C", 0.3333, 0.6667, 0.1816], ["C", 0.3333, 0.1667, 0.1816], ["C", 0.5, 0.5, 0.1816], ["C", 0.6667, 0.8333, 0.1816], ["C", 0.5, 1.0, 0.1816], ["C", 0.6667, 0.3333, 0.1816], ["C", 0.8333, 0.6667, 0.1816], ["C", 0.8333, 0.1667, 0.1816], ["Si", 1.0, 0.5, 0.2236], ["Si", 0.1667, 0.8333, 0.2236], ["Si", 0.0, 0.0, 0.2236], ["Si", 0.1667, 0.3333, 0.2236], ["Si", 0.3333, 0.6667, 0.2236], ["Si", 0.3333, 0.1667, 0.2236], ["Si", 0.5, 0.5, 0.2236], ["Si", 0.6667, 0.8333, 0.2236], ["Si", 0.5, 1.0, 0.2236], ["Si", 0.6667, 0.3333, 0.2236], ["Si", 0.8333, 0.6667, 0.2236], ["Si", 0.8333, 0.1667, 0.2236], ["C", 0.1667, 0.6667, 0.2376], ["C", 0.3333, 0.0, 0.2376], ["C", 0.1667, 0.1667, 0.2376], ["C", 0.3333, 0.5, 0.2376], ["C", 0.5, 0.8333, 0.2376], ["C", 0.5, 0.3333, 0.2376], ["C", 0.6667, 0.6667, 0.2376], ["C", 0.8333, 0.0, 0.2376], ["C", 0.6667, 0.1667, 0.2376], ["C", 0.8333, 0.5, 0.2376], ["C", 0.0, 0.8333, 0.2376], ["C", 0.0, 0.3333, 0.2376], ["H", 0.1667, 0.6667, 0.2614], ["H", 0.3333, 0.0, 0.2614], ["H", 0.1667, 0.1667, 0.2614], ["H", 0.3333, 0.5, 0.2614], ["H", 0.5, 0.8333, 0.2614], ["H", 0.5, 0.3333, 0.2614], ["H", 0.6667, 0.6667, 0.2614], ["H", 0.8333, 0.0, 0.2614], ["H", 0.6667, 0.1667, 0.2614], ["H", 0.8333, 0.5, 0.2614], ["H", 0.0, 0.8333, 0.2614], ["H", 0.0, 0.3333, 0.2614], ["O", 0.1883, 0.8403, 0.6456], ["Ti", 0.8522, 0.0183, 0.672], ["O", 0.5951, 0.7781, 0.9048], ["O", 0.1947, 0.6771, 0.8582], ["O", 0.8229, 0.5842, 0.695], ["O", 0.8516, 0.605, 0.8017], ["O", 0.0129, 0.299, 0.7538], ["O", 0.6727, 0.3148, 0.6451], ["O", 0.5617, 0.4594, 0.7965], ["O", 0.475, 0.9865, 0.9626], ["O", 0.2417, 0.6132, 0.7469], ["O", 0.3728, 0.325, 0.8403], ["O", 0.2288, 0.1538, 0.7516], ["Al", 0.8836, 0.5372, 0.9373], ["O", 0.0405, 0.835, 0.8321], ["Ti", 0.3946, 0.3268, 0.7736], ["O", 0.6786, 0.1194, 0.7466], ["O", 0.5025, 0.5004, 0.6449], ["Al", 0.1922, 0.2761, 0.8324], ["O", 0.8744, 0.0278, 0.7436], ["O", 0.0326, 0.6921, 0.9164], ["Ti", 0.5449, 0.8639, 0.9307], ["O", 0.9082, 0.5676, 0.8602], ["O", 0.4939, 0.9922, 0.6448], ["Al", 0.1879, 0.702, 0.7209], ["Ti", 0.0532, 0.1382, 0.7653], ["Al", 0.8507, 0.448, 0.7871], ["O", 0.1726, 0.2223, 0.9018], ["O", 0.8147, 0.6575, 0.6443], ["O", 0.952, 0.9182, 0.9069], ["O", 0.8146, 0.3113, 0.6946], ["Al", 0.9608, 0.9454, 0.8308], ["Al", 0.1765, 0.6848, 0.898], ["O", 0.8533, 0.4723, 0.7489], ["Al", 0.5592, 0.3202, 0.8213], ["O", 0.291, 0.4913, 0.6914], ["O", 0.4263, 0.1772, 0.7981], ["Ti", 0.0259, 0.664, 0.832], ["O", 0.1496, 0.4, 0.849], ["Al", 0.3387, 0.843, 0.6619], ["O", 0.3416, 0.188, 0.9631], ["Ti", 0.4615, 0.4215, 0.8746], ["O", 0.8465, 0.1831, 0.962], ["Al", 0.6498, 0.7724, 0.8686], ["O", 0.0386, 0.5159, 0.7983], ["O", 0.087, 0.5702, 0.6932], ["Ti", 0.1855, 0.4969, 0.7794], ["Al", 0.5836, 0.4296, 0.9399], ["O", 0.5271, 0.9488, 0.7982], ["Ti", 0.8604, 0.1967, 0.7267], ["O", 0.1973, 0.3099, 0.793], ["Al", 0.2791, 0.187, 0.9266], ["O", 0.8441, 0.3777, 0.9155], ["O", 0.0118, 0.9861, 0.9636], ["Al", 0.9033, 0.4907, 0.6786], ["O", 0.9848, 0.0165, 0.7947], ["O", 0.6112, 0.3564, 0.8587], ["O", 0.4965, 0.7519, 0.8479], ["O", 0.6399, 0.5993, 0.8664], ["Al", 0.3172, 0.93, 0.9411], ["O", 0.0117, 0.5113, 0.9639], ["O", 0.8242, 0.914, 0.8573], ["O", 0.9821, 0.0168, 0.6447], ["Ti", 0.3835, 0.1513, 0.725], ["Al", 0.7089, 0.6393, 0.7899], ["O", 0.177, 0.3607, 0.6448], ["Al", 0.517, 0.7852, 0.8094], ["O", 0.5096, 0.3007, 0.7458], ["O", 0.3294, 0.6176, 0.8065], ["O", 0.8015, 0.1395, 0.6443], ["O", 0.7313, 0.533, 0.9157], ["O", 0.3121, 0.671, 0.6453], ["Al", 0.5279, 0.9665, 0.7217], ["O", 0.3559, 0.5098, 0.8798], ["O", 0.3268, 0.6637, 0.964], ["Ti", 0.5449, 0.1027, 0.7798], ["O", 0.663, 0.7654, 0.8003], ["Al", 0.7451, 0.5126, 0.8773], ["O", 0.5679, 0.6004, 0.6993], ["O", 0.765, 0.7067, 0.7517], ["O", 0.326, 0.2085, 0.6428], ["O", 0.6969, 0.2906, 0.8004], ["Ti", 0.3435, 0.3567, 0.6674], ["Al", 0.9854, 0.0665, 0.8845], ["Ti", 0.0213, 0.861, 0.9356], ["O", 0.5576, 0.8078, 0.7332], ["O", 0.9638, 0.1703, 0.6951], ["Al", 0.1701, 0.5083, 0.6661], ["O", 0.6797, 0.3681, 0.9627], ["Al", 0.7119, 0.6884, 0.6717], ["O", 0.6802, 0.8188, 0.6462], ["Ti", 0.6585, 0.1701, 0.6723], ["O", 0.4091, 0.0033, 0.7475], ["O", 0.809, 0.8484, 0.696], ["Ti", 0.8799, 0.6372, 0.7331], ["Ti", 0.8148, 0.204, 0.9225], ["O", 0.341, 0.8171, 0.9154], ["O", 0.1692, 0.3555, 0.9631], ["O", 0.3386, 0.2525, 0.6981], ["Al", 0.3077, 0.5982, 0.8491], ["O", 0.9439, 0.2066, 0.8931], ["O", 0.873, 0.6774, 0.9624], ["Ti", 0.4306, 0.6006, 0.7211], ["O", 0.4499, 0.3283, 0.912], ["O", 0.6427, 0.0455, 0.9142], ["Al", 0.1381, 0.3632, 0.8892], ["O", 0.5008, 0.1131, 0.6972], ["O", 0.2261, 0.0019, 0.9203], ["Al", 0.1723, 0.5105, 0.9498], ["O", 0.5112, 0.5063, 0.963], ["O", 0.0794, 0.1098, 0.8491], ["O", 0.9985, 0.4855, 0.6447], ["O", 0.3924, 0.4792, 0.7529], ["O", 0.6825, 0.0251, 0.6941], ["O", 0.6509, 0.8522, 0.9627], ["O", 0.0717, 0.7613, 0.7328], ["Al", 0.7438, 0.8468, 0.7332], ["O", 0.1514, 0.5105, 0.9111], ["O", 0.352, 0.8212, 0.7005], ["O", 0.1704, 0.8412, 0.9656]]}, "structure_after_r2scan": {"lattice_angstrom": [[9.228, 5.328, 0.0], [-9.228, 5.328, 0.0], [0.0, 0.0, 45.035]], "sites_fractional": [["Si", 0.9969, 0.495, 0.6083], ["Si", 0.1667, 0.8328, 0.6101], ["Si", 0.9959, 0.9988, 0.6089], ["Si", 0.1652, 0.3318, 0.608], ["Si", 0.3296, 0.6642, 0.6077], ["Si", 0.3315, 0.1701, 0.608], ["Si", 0.5024, 0.4997, 0.6081], ["Si", 0.6655, 0.8279, 0.609], ["Si", 0.4982, 0.998, 0.6079], ["Si", 0.6662, 0.3282, 0.6093], ["Si", 0.829, 0.6637, 0.6095], ["Si", 0.8266, 0.1579, 0.6082], ["C", 0.1632, 0.6639, 0.5947], ["C", 0.332, 0.001, 0.5953], ["C", 0.1631, 0.1651, 0.5945], ["C", 0.3332, 0.4989, 0.5948], ["C", 0.4981, 0.8303, 0.5952], ["C", 0.502, 0.3331, 0.5948], ["C", 0.6652, 0.6645, 0.5939], ["C", 0.8294, 0.9952, 0.5941], ["C", 0.6641, 0.1631, 0.5942], ["C", 0.8318, 0.4973, 0.5956], ["C", 0.9991, 0.8317, 0.5963], ["C", 0.9964, 0.3281, 0.5952], ["Si", 0.1657, 0.6663, 0.5527], ["Si", 0.3329, 0.0004, 0.5529], ["Si", 0.1656, 0.1662, 0.5526], ["Si", 0.3336, 0.5001, 0.5526], ["Si", 0.4999, 0.8326, 0.5528], ["Si", 0.501, 0.3335, 0.5527], ["Si", 0.6664, 0.6664, 0.5525], ["Si", 0.8324, 0.9989, 0.5525], ["Si", 0.666, 0.166, 0.5525], ["Si", 0.8329, 0.4996, 0.5531], ["Si", 1.0, 0.833, 0.5534], ["Si", 0.9992, 0.3319, 0.5527], ["C", 0.1667, 0.5, 0.5387], ["C", 0.3333, 0.8333, 0.5387], ["C", 0.1667, 1.0, 0.5387], ["C", 0.3333, 0.3333, 0.5387], ["C", 0.5, 0.6667, 0.5387], ["C", 0.5, 0.1667, 0.5387], ["C", 0.6667, 0.5, 0.5387], ["C", 0.8333, 0.8333, 0.5387], ["C", 0.6667, 1.0, 0.5387], ["C", 0.8333, 0.3333, 0.5387], ["C", 0.0, 0.6667, 0.5387], ["C", 0.0, 0.1667, 0.5387], ["Si", 0.1667, 0.5, 0.4967], ["Si", 0.3333, 0.8333, 0.4967], ["Si", 0.1667, 1.0, 0.4967], ["Si", 0.3333, 0.3333, 0.4967], ["Si", 0.5, 0.6667, 0.4967], ["Si", 0.5, 0.1667, 0.4967], ["Si", 0.6667, 0.5, 0.4967], ["Si", 0.8333, 0.8333, 0.4967], ["Si", 0.6667, 1.0, 0.4967], ["Si", 0.8333, 0.3333, 0.4967], ["Si", 0.0, 0.6667, 0.4967], ["Si", 0.0, 0.1667, 0.4967], ["C", 0.1667, 0.6667, 0.4827], ["C", 0.3333, 0.0, 0.4827], ["C", 0.1667, 0.1667, 0.4827], ["C", 0.3333, 0.5, 0.4827], ["C", 0.5, 0.8333, 0.4827], ["C", 0.5, 0.3333, 0.4827], ["C", 0.6667, 0.6667, 0.4827], ["C", 0.8333, 0.0, 0.4827], ["C", 0.6667, 0.1667, 0.4827], ["C", 0.8333, 0.5, 0.4827], ["C", 0.0, 0.8333, 0.4827], ["C", 0.0, 0.3333, 0.4827], ["Si", 0.1667, 0.6667, 0.4408], ["Si", 0.3333, 0.0, 0.4408], ["Si", 0.1667, 0.1667, 0.4408], ["Si", 0.3333, 0.5, 0.4408], ["Si", 0.5, 0.8333, 0.4408], ["Si", 0.5, 0.3333, 0.4408], ["Si", 0.6667, 0.6667, 0.4408], ["Si", 0.8333, 0.0, 0.4408], ["Si", 0.6667, 0.1667, 0.4408], ["Si", 0.8333, 0.5, 0.4408], ["Si", 0.0, 0.8333, 0.4408], ["Si", 0.0, 0.3333, 0.4408], ["C", 1.0, 0.5, 0.4269], ["C", 0.1667, 0.8333, 0.4269], ["C", 0.0, 0.0, 0.4269], ["C", 0.1667, 0.3333, 0.4269], ["C", 0.3333, 0.6667, 0.4269], ["C", 0.3333, 0.1667, 0.4269], ["C", 0.5, 0.5, 0.4269], ["C", 0.6667, 0.8333, 0.4269], ["C", 0.5, 1.0, 0.4269], ["C", 0.6667, 0.3333, 0.4269], ["C", 0.8333, 0.6667, 0.4269], ["C", 0.8333, 0.1667, 0.4269], ["Si", 1.0, 0.5, 0.3849], ["Si", 0.1667, 0.8333, 0.3849], ["Si", 0.0, 0.0, 0.3849], ["Si", 0.1667, 0.3333, 0.3849], ["Si", 0.3333, 0.6667, 0.3849], ["Si", 0.3333, 0.1667, 0.3849], ["Si", 0.5, 0.5, 0.3849], ["Si", 0.6667, 0.8333, 0.3849], ["Si", 0.5, 1.0, 0.3849], ["Si", 0.6667, 0.3333, 0.3849], ["Si", 0.8333, 0.6667, 0.3849], ["Si", 0.8333, 0.1667, 0.3849], ["C", 0.1667, 0.6667, 0.3709], ["C", 0.3333, 0.0, 0.3709], ["C", 0.1667, 0.1667, 0.3709], ["C", 0.3333, 0.5, 0.3709], ["C", 0.5, 0.8333, 0.3709], ["C", 0.5, 0.3333, 0.3709], ["C", 0.6667, 0.6667, 0.3709], ["C", 0.8333, 0.0, 0.3709], ["C", 0.6667, 0.1667, 0.3709], ["C", 0.8333, 0.5, 0.3709], ["C", 0.0, 0.8333, 0.3709], ["C", 0.0, 0.3333, 0.3709], ["H", 0.1667, 0.6667, 0.3471], ["H", 0.3333, 0.0, 0.3471], ["H", 0.1667, 0.1667, 0.3471], ["H", 0.3333, 0.5, 0.3471], ["H", 0.5, 0.8333, 0.3471], ["H", 0.5, 0.3333, 0.3471], ["H", 0.6667, 0.6667, 0.3471], ["H", 0.8333, 0.0, 0.3471], ["H", 0.6667, 0.1667, 0.3471], ["H", 0.8333, 0.5, 0.3471], ["H", 0.0, 0.8333, 0.3471], ["H", 0.0, 0.3333, 0.3471], ["Si", 0.001, 0.5017, 0.0015], ["Si", 0.1678, 0.8348, 0.0021], ["Si", 0.0028, 0.9989, 0.9998], ["Si", 0.1683, 0.3356, 0.9998], ["Si", 0.3354, 0.6676, 0.0008], ["Si", 0.3349, 0.172, 0.9995], ["Si", 0.5028, 0.503, 0.9991], ["Si", 0.6655, 0.837, 0.9988], ["Si", 0.4961, 0.9988, 0.9993], ["Si", 0.6686, 0.3389, 0.9995], ["Si", 0.8407, 0.6706, 0.9993], ["Si", 0.8363, 0.1695, 0.9985], ["C", 0.1682, 0.6677, 0.0147], ["C", 0.3344, 0.0041, 0.014], ["C", 0.167, 0.1685, 0.0133], ["C", 0.3361, 0.5013, 0.014], ["C", 0.4999, 0.8353, 0.014], ["C", 0.502, 0.336, 0.0139], ["C", 0.6712, 0.6711, 0.0122], ["C", 0.8353, 0.0021, 0.0125], ["C", 0.6666, 0.1679, 0.0117], ["C", 0.8351, 0.5022, 0.0141], ["C", 0.0016, 0.8343, 0.015], ["C", 0.0008, 0.3345, 0.014], ["Si", 0.167, 0.6666, 0.0563], ["Si", 0.3338, 0.0011, 0.0558], ["Si", 0.1666, 0.167, 0.0555], ["Si", 0.334, 0.5, 0.0557], ["Si", 0.4998, 0.8335, 0.0558], ["Si", 0.5002, 0.3336, 0.0556], ["Si", 0.6677, 0.6676, 0.055], ["Si", 0.8337, 0.0003, 0.0551], ["Si", 0.6664, 0.1667, 0.055], ["Si", 0.8335, 0.5004, 0.0559], ["Si", 0.9997, 0.8332, 0.0563], ["Si", 0.9999, 0.3331, 0.0558], ["C", 0.1667, 0.5, 0.0698], ["C", 0.3333, 0.8333, 0.0698], ["C", 0.1667, 1.0, 0.0698], ["C", 0.3333, 0.3333, 0.0698], ["C", 0.5, 0.6667, 0.0698], ["C", 0.5, 0.1667, 0.0698], ["C", 0.6667, 0.5, 0.0698], ["C", 0.8333, 0.8333, 0.0698], ["C", 0.6667, 1.0, 0.0698], ["C", 0.8333, 0.3333, 0.0698], ["C", 0.0, 0.6667, 0.0698], ["C", 0.0, 0.1667, 0.0698], ["Si", 0.1667, 0.5, 0.1118], ["Si", 0.3333, 0.8333, 0.1118], ["Si", 0.1667, 1.0, 0.1118], ["Si", 0.3333, 0.3333, 0.1118], ["Si", 0.5, 0.6667, 0.1118], ["Si", 0.5, 0.1667, 0.1118], ["Si", 0.6667, 0.5, 0.1118], ["Si", 0.8333, 0.8333, 0.1118], ["Si", 0.6667, 1.0, 0.1118], ["Si", 0.8333, 0.3333, 0.1118], ["Si", 0.0, 0.6667, 0.1118], ["Si", 0.0, 0.1667, 0.1118], ["C", 0.1667, 0.6667, 0.1258], ["C", 0.3333, 0.0, 0.1258], ["C", 0.1667, 0.1667, 0.1258], ["C", 0.3333, 0.5, 0.1258], ["C", 0.5, 0.8333, 0.1258], ["C", 0.5, 0.3333, 0.1258], ["C", 0.6667, 0.6667, 0.1258], ["C", 0.8333, 0.0, 0.1258], ["C", 0.6667, 0.1667, 0.1258], ["C", 0.8333, 0.5, 0.1258], ["C", 0.0, 0.8333, 0.1258], ["C", 0.0, 0.3333, 0.1258], ["Si", 0.1667, 0.6667, 0.1677], ["Si", 0.3333, 0.0, 0.1677], ["Si", 0.1667, 0.1667, 0.1677], ["Si", 0.3333, 0.5, 0.1677], ["Si", 0.5, 0.8333, 0.1677], ["Si", 0.5, 0.3333, 0.1677], ["Si", 0.6667, 0.6667, 0.1677], ["Si", 0.8333, 0.0, 0.1677], ["Si", 0.6667, 0.1667, 0.1677], ["Si", 0.8333, 0.5, 0.1677], ["Si", 0.0, 0.8333, 0.1677], ["Si", 0.0, 0.3333, 0.1677], ["C", 1.0, 0.5, 0.1816], ["C", 0.1667, 0.8333, 0.1816], ["C", 0.0, 0.0, 0.1816], ["C", 0.1667, 0.3333, 0.1816], ["C", 0.3333, 0.6667, 0.1816], ["C", 0.3333, 0.1667, 0.1816], ["C", 0.5, 0.5, 0.1816], ["C", 0.6667, 0.8333, 0.1816], ["C", 0.5, 1.0, 0.1816], ["C", 0.6667, 0.3333, 0.1816], ["C", 0.8333, 0.6667, 0.1816], ["C", 0.8333, 0.1667, 0.1816], ["Si", 1.0, 0.5, 0.2236], ["Si", 0.1667, 0.8333, 0.2236], ["Si", 0.0, 0.0, 0.2236], ["Si", 0.1667, 0.3333, 0.2236], ["Si", 0.3333, 0.6667, 0.2236], ["Si", 0.3333, 0.1667, 0.2236], ["Si", 0.5, 0.5, 0.2236], ["Si", 0.6667, 0.8333, 0.2236], ["Si", 0.5, 1.0, 0.2236], ["Si", 0.6667, 0.3333, 0.2236], ["Si", 0.8333, 0.6667, 0.2236], ["Si", 0.8333, 0.1667, 0.2236], ["C", 0.1667, 0.6667, 0.2376], ["C", 0.3333, 0.0, 0.2376], ["C", 0.1667, 0.1667, 0.2376], ["C", 0.3333, 0.5, 0.2376], ["C", 0.5, 0.8333, 0.2376], ["C", 0.5, 0.3333, 0.2376], ["C", 0.6667, 0.6667, 0.2376], ["C", 0.8333, 0.0, 0.2376], ["C", 0.6667, 0.1667, 0.2376], ["C", 0.8333, 0.5, 0.2376], ["C", 0.0, 0.8333, 0.2376], ["C", 0.0, 0.3333, 0.2376], ["H", 0.1667, 0.6667, 0.2614], ["H", 0.3333, 0.0, 0.2614], ["H", 0.1667, 0.1667, 0.2614], ["H", 0.3333, 0.5, 0.2614], ["H", 0.5, 0.8333, 0.2614], ["H", 0.5, 0.3333, 0.2614], ["H", 0.6667, 0.6667, 0.2614], ["H", 0.8333, 0.0, 0.2614], ["H", 0.6667, 0.1667, 0.2614], ["H", 0.8333, 0.5, 0.2614], ["H", 0.0, 0.8333, 0.2614], ["H", 0.0, 0.3333, 0.2614], ["O", 0.1898, 0.8352, 0.646], ["Ti", 0.8499, 0.0075, 0.6714], ["O", 0.588, 0.7616, 0.9056], ["O", 0.1897, 0.6624, 0.8583], ["O", 0.8374, 0.5681, 0.6962], ["O", 0.8526, 0.5856, 0.8009], ["O", 0.011, 0.2769, 0.7544], ["O", 0.6716, 0.3073, 0.6457], ["O", 0.5626, 0.4398, 0.7973], ["O", 0.4713, 0.9792, 0.9627], ["O", 0.2482, 0.5949, 0.7471], ["O", 0.3659, 0.3045, 0.8407], ["O", 0.2291, 0.1356, 0.7521], ["Al", 0.8773, 0.5263, 0.9382], ["O", 0.0289, 0.8166, 0.8337], ["Ti", 0.3936, 0.3083, 0.7748], ["O", 0.6785, 0.1011, 0.747], ["O", 0.5071, 0.5035, 0.6453], ["Al", 0.1869, 0.2595, 0.8327], ["O", 0.8738, 0.007, 0.7431], ["O", 0.028, 0.6801, 0.9168], ["Ti", 0.5403, 0.8511, 0.9314], ["O", 0.9015, 0.549, 0.86], ["O", 0.4941, 0.9873, 0.645], ["Al", 0.1934, 0.6862, 0.7217], ["Ti", 0.0495, 0.1173, 0.7651], ["Al", 0.8516, 0.4265, 0.7874], ["O", 0.17, 0.2108, 0.9021], ["O", 0.809, 0.6547, 0.645], ["O", 0.9479, 0.9076, 0.9076], ["O", 0.8169, 0.2955, 0.6949], ["Al", 0.9504, 0.9288, 0.8316], ["Al", 0.1715, 0.6733, 0.8982], ["O", 0.8534, 0.447, 0.7491], ["Al", 0.5618, 0.3007, 0.8219], ["O", 0.2979, 0.4829, 0.6916], ["O", 0.4267, 0.1582, 0.7991], ["Ti", 0.0211, 0.6493, 0.8325], ["O", 0.146, 0.3851, 0.8493], ["Al", 0.3394, 0.8372, 0.662], ["O", 0.3407, 0.1845, 0.9634], ["Ti", 0.456, 0.4042, 0.8745], ["O", 0.8438, 0.1785, 0.9621], ["Al", 0.6429, 0.755, 0.8696], ["O", 0.0388, 0.4931, 0.7985], ["O", 0.0942, 0.5529, 0.6943], ["Ti", 0.1845, 0.4771, 0.7798], ["Al", 0.5794, 0.4238, 0.9404], ["O", 0.5249, 0.9292, 0.7983], ["Ti", 0.8592, 0.1806, 0.7267], ["O", 0.1974, 0.2933, 0.7932], ["Al", 0.2767, 0.177, 0.9271], ["O", 0.8363, 0.3668, 0.9155], ["O", 0.0111, 0.9808, 0.9638], ["Al", 0.9128, 0.4748, 0.6797], ["O", 0.9819, 0.0007, 0.7953], ["O", 0.6076, 0.3403, 0.8594], ["O", 0.4922, 0.7363, 0.8481], ["O", 0.6349, 0.5824, 0.8667], ["Al", 0.3143, 0.9199, 0.9409], ["O", 0.0089, 0.5048, 0.9641], ["O", 0.8155, 0.8979, 0.8582], ["O", 0.9823, 0.0097, 0.6448], ["Ti", 0.3831, 0.1377, 0.7254], ["Al", 0.709, 0.6199, 0.7895], ["O", 0.181, 0.3547, 0.6451], ["Al", 0.5166, 0.7662, 0.8096], ["O", 0.5105, 0.2801, 0.7472], ["O", 0.3284, 0.5986, 0.8067], ["O", 0.8013, 0.1331, 0.6445], ["O", 0.728, 0.5256, 0.9162], ["O", 0.3154, 0.6668, 0.6455], ["Al", 0.5298, 0.9535, 0.7216], ["O", 0.354, 0.4959, 0.8796], ["O", 0.3237, 0.6581, 0.9642], ["Ti", 0.5424, 0.0832, 0.7799], ["O", 0.6622, 0.7436, 0.8012], ["Al", 0.7406, 0.496, 0.8784], ["O", 0.5714, 0.5875, 0.6997], ["O", 0.7657, 0.6887, 0.7515], ["O", 0.3304, 0.2034, 0.6434], ["O", 0.6979, 0.2713, 0.8013], ["Ti", 0.349, 0.35, 0.6678], ["Al", 0.9827, 0.0552, 0.8854], ["Ti", 0.0173, 0.8513, 0.9367], ["O", 0.5583, 0.7917, 0.7332], ["O", 0.9639, 0.1545, 0.6955], ["Al", 0.1792, 0.5028, 0.6659], ["O", 0.6816, 0.3689, 0.9631], ["Al", 0.6907, 0.6805, 0.6684], ["O", 0.6723, 0.8173, 0.6455], ["Ti", 0.6582, 0.1607, 0.6719], ["O", 0.409, 0.9872, 0.7478], ["O", 0.8014, 0.8346, 0.6942], ["Ti", 0.8831, 0.6156, 0.734], ["Ti", 0.8107, 0.1936, 0.9227], ["O", 0.3363, 0.8064, 0.9153], ["O", 0.1672, 0.3504, 0.9635], ["O", 0.3504, 0.2519, 0.6992], ["Al", 0.3032, 0.5831, 0.8492], ["O", 0.9409, 0.1954, 0.8937], ["O", 0.8725, 0.6732, 0.9627], ["Ti", 0.4333, 0.5843, 0.7221], ["O", 0.4477, 0.3183, 0.9124], ["O", 0.6397, 0.0334, 0.9147], ["Al", 0.1343, 0.351, 0.8896], ["O", 0.5039, 0.1034, 0.698], ["O", 0.2239, 0.9932, 0.9207], ["Al", 0.1695, 0.5039, 0.9499], ["O", 0.5085, 0.5019, 0.9632], ["O", 0.0707, 0.094, 0.8494], ["O", 0.0039, 0.4818, 0.6451], ["O", 0.4, 0.4618, 0.7536], ["O", 0.6822, 0.0136, 0.6942], ["O", 0.6488, 0.8462, 0.963], ["O", 0.0756, 0.739, 0.7354], ["Al", 0.7438, 0.8264, 0.732], ["O", 0.1492, 0.4999, 0.9111], ["O", 0.3529, 0.8115, 0.7005], ["O", 0.1684, 0.8355, 0.9657]]}, "definitions": "The barrier for holes is the channel's valence edge less the insulator's, and that for electrons is the insulator's conduction edge less the channel's. By our own rule, the glass's valence edge passes over one filled level for every 20 anions, which in oxides usually puts it 0.2 to 0.7 eV under the highest, and with nitrogen can put it further. Its conduction edge passes over up to as many empty levels that are spread over fewer than ten atoms.", "run_times": ["r²SCAN and HSE06 on the channel's crystal (8 atoms): 8 s on 16 vCPUs (Intel Xeon).", "melt, quench and vibrations of the glass with PET-MAD, 6 runs (116 atoms): 2,642 to 3,675 s each on 4 vCPUs (AMD EPYC).", "r²SCAN relaxation of the glass in the DFT code, 6 runs (116 atoms): 158 to 396 s each on 16 vCPUs (AMD EPYC, Intel Xeon).", "levels of the glass in the DFT code, once with HSE06 and twice with dielectric-dependent PBE0, 6 runs (116 atoms): 231 to 496 s each on 16 vCPUs (AMD EPYC, Intel Xeon).", "melt and quench of the insulator on the channel with PET-MAD, 10 runs (288 atoms): 1,000 to 1,535 s each on 16 vCPUs (AMD EPYC, Intel Xeon).", "r²SCAN relaxation of the stack in the DFT code, 10 runs (384 atoms): 175 to 485 s each on 16 vCPUs (AMD EPYC, Intel Xeon)."]}